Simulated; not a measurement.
{"property": "formation energy and charge levels of a defect in a 2D semiconductor or insulator", "host": "monolayer HfSe₂ (1T)", "formula": "HfSe2", "defect": "Nb on a site of Hf", "symbol": "Nb_Hf", "series": ["Atoms on a site of Hf, in monolayer HfSe₂, with what is put in changing", "Monolayers with Nb on the site of a cation, with the host changing"], "method": "Plane-wave PAW DFT in our DFT code, on a free-standing monolayer that repeats only in its plane, with no symmetry and no vibrations. r²SCAN+rVV10 made 53 rough relaxations in a cell of 36 sites at one k-point, from different sites, remade bonds, random moves and net spins, and from the lowest neutral shapes among 120 relaxations in the learned potential PET-MAD and in another. r²SCAN+rVV10 relaxed the lowest few at each charge in the main cell of 108 sites at Γ, and HSE06, which has no dispersion here, relaxed the lowest few of those, and each charge's shape at the next. r²SCAN+rVV10 also tried HSE06's lowest. rev-vdW-DF2 relaxed only r²SCAN+rVV10's lowest, or failing that HSE06's. Each of these three functionals has its own lattice, which is held. Forces were brought under 0.025 eV/Å. The charges from −2 to +2 were tried. The screened hybrid is a single point on HSE06's structure. It is r²SCAN with a share of exact exchange that follows the sheet's calculated screening, from 8% at short range to 100% at long range. Spin–orbit coupling is only in the values that name it, which are single points with any moment along the normal. Each listed charge's lowest state in the main cell was tested by our DFT code's search for lower electronic states. A charged cell is corrected to a lone defect by our own form of the dielectric-slab correction (after Komsa and others, Phys. Rev. X 4, 031044), with r²SCAN+rVV10's static polarisabilities and the far atoms' potentials.", "lab_check_and_known_error": "This kind missed its lab check for levels, sites and ionisation energies, and passed it for the type of doping. The levels were measured by tunnelling in Mo and W dichalcogenides on substrates, while these sheets are free, and are themselves uncertain by 0.1 to 0.35 eV. With spin–orbit shifts added, HSE06's one-electron levels missed 21 measured depths by 0.30 eV on average (14% of the gap, against a mark of 10%), mostly by being shallower, and ordered 87% of clearly different pairs rightly. Its charge transition levels missed 12 by 0.29 eV (15%), the screened hybrid's by 0.27 (14%), and both ordered only 55% rightly. HSE06 had the measured type of doping in 24 of 26 cases, and the site, shape or spin in 10 of 14, some of them measured on thicker crystals, and two hosts' ionisation energies missed by 3% on average. Before doubtful measurements were set aside those were 25 of 29, 10 of 15 and, for three hosts, 6%. No formation energy was checked against a measurement. In r²SCAN+rVV10, and mostly in Mo and W dichalcogenides, a cell about twice as large moved formation energies and levels by 0.02 eV on average (under 1% of the mean energy or gap), though a shallow carrier's can move by 0.2. In that functional VASP repeated 49 formation energies to 0.02 eV on average (0.7% of their mean size), and 99 levels to under 0.01 eV (0.3% of the gap). In 59 cases from across this kind, a search with three times the starts found an HSE06 state that was over 0.1 eV lower (4% of a typical gap) at 10 of 195 charges, by up to 0.85 eV, though at none in a Mo or W dichalcogenide.", "definitions": "A defect counts as named while its guests stay near their sites and no other atom leaves its own by most of a bond. Other defects of the same atoms, such as swaps, weren't searched in full. Charge transition levels are thermodynamic, between the lowest shapes and spins found at each charge, and include the weakly screened energy of charging a sheet in vacuum. Of the band gaps, only the screened hybrid's and G₀W₀'s have that energy too, so a level just beyond another method's edge (a negative depth) can be inside a free sheet's gap. The screened hybrid's depths can be a few tenths of an eV too large, as its gap is mostly wider than G₀W₀'s and lacks spin–orbit coupling. A substrate or a dielectric would narrow the gap, and make donors and acceptors shallower. A carrier spreads over the cell if its mean weight on the outer half of the atoms is over 60% of that on all. A charge that is only such a carrier isn't counted, and a method that doesn't hold a charge has no value for its levels. A defect that is positive at mid-gap acts as a donor, and one that is negative as an acceptor, while a neutral one may still be a deep trap. There two charges are given where a level lies within 0.1 eV, and a neutral defect's spread carrier counts as given up. The screening length is 2π times the in-plane polarisability. One-electron levels are Kohn–Sham eigenvalues above that method's valence band, aligned by the far atoms with no charge correction. They're among the ten bands on either side of the last filled one, less those that spread over the cell. Without spin or spin–orbit coupling each holds two electrons. HSE06's solid reservoirs have r²SCAN+rVV10's cells, which are scaled to its own minimum unless they hold layers, chains or molecules. In a limit that is rich in one of the host's elements, the monolayer sets the other's, and no further compound is considered. A method in which the monolayer is unstable against its elements has no such limits. Heights count from the bent sheet, and nearest atoms are in Å from the defect's middle, with z along the normal. Moments are Hirshfeld's. A small v is a vacancy.", "notes": ["At the charge +2, r²SCAN+rVV10 didn't hold a further hole at the defect."], "host_values": {"lattice_constants_Å": {"HSE06": [3.771], "r²SCAN+rVV10": [3.755], "rev-vdW-DF2": [3.75]}, "bonds_in_HSE06_Å": {"Hf–Se": [2.68]}, "band_gap_eV": {"HSE06": 1.36, "screened hybrid": 2.06, "r²SCAN+rVV10": 0.95, "rev-vdW-DF2": 0.57, "r²SCAN+rVV10 with spin–orbit coupling": 0.78, "G₀W₀ from r²SCAN, on HSE06's structure": 2.03}, "valence_band_from_the_vacuum_eV": {"HSE06": -6.14, "screened hybrid": -6.49, "r²SCAN+rVV10": -5.9, "rev-vdW-DF2": -5.69, "r²SCAN+rVV10 with spin–orbit coupling": -5.71}, "static_screening_length_in_r²SCAN+rVV10_Å": 133.8, "formation_energy_eV_per_formula_unit": {"HSE06": -4.65, "r²SCAN+rVV10": -4.4, "rev-vdW-DF2": -3.82}}, "formation_energy_when_neutral_eV": {"from bcc Nb and hcp Hf": {"HSE06": 2.22, "r²SCAN+rVV10": 2.26, "rev-vdW-DF2": 2.11}, "on the two limits": "They are lower bounds, since a guest's own compounds with the host's elements may form first, which can raise them by several eV.", "Hf-rich, with Nb from bcc Nb": {"HSE06": 2.22, "r²SCAN+rVV10": 2.26, "rev-vdW-DF2": 2.11}, "Se-rich, with Nb from bcc Nb": {"HSE06": -2.43, "r²SCAN+rVV10": -2.14, "rev-vdW-DF2": -1.72}}, "charge_with_the_Fermi_level_at_mid_gap": {"HSE06": "0", "screened hybrid": "0", "r²SCAN+rVV10": "0", "rev-vdW-DF2": "0"}, "charges_stable_within_the_gap": {"HSE06": [1, 0, -1], "screened hybrid": [1, 0, -1, -2]}, "charge_transition_levels": [{"transition": "(+1/0)", "from_the_vacuum_eV": {"HSE06": -5.75, "screened hybrid": -5.75, "r²SCAN+rVV10": -5.64, "rev-vdW-DF2": -5.52, "r²SCAN+rVV10 with spin–orbit coupling": -5.63}, "above_the_valence_band_eV": {"HSE06": 0.39, "screened hybrid": 0.74, "r²SCAN+rVV10": 0.26, "rev-vdW-DF2": 0.17, "r²SCAN+rVV10 with spin–orbit coupling": 0.08}, "below_the_conduction_band_eV": {"HSE06": 0.97, "screened hybrid": 1.31, "r²SCAN+rVV10": 0.7, "rev-vdW-DF2": 0.4, "r²SCAN+rVV10 with spin–orbit coupling": 0.7}}, {"transition": "(0/-1)", "from_the_vacuum_eV": {"HSE06": -5.18, "screened hybrid": -5.21, "r²SCAN+rVV10": -5.17, "rev-vdW-DF2": -5.19, "r²SCAN+rVV10 with spin–orbit coupling": -5.16}, "above_the_valence_band_eV": {"HSE06": 0.96, "screened hybrid": 1.28, "r²SCAN+rVV10": 0.73, "rev-vdW-DF2": 0.5, "r²SCAN+rVV10 with spin–orbit coupling": 0.55}, "below_the_conduction_band_eV": {"HSE06": 0.4, "screened hybrid": 0.78, "r²SCAN+rVV10": 0.23, "rev-vdW-DF2": 0.07, "r²SCAN+rVV10 with spin–orbit coupling": 0.23}}, {"transition": "(-1/-2)", "caution": "Some of these results are doubtful; see the notes after them.", "from_the_vacuum_eV": {"HSE06": -4.59, "screened hybrid": -4.63, "r²SCAN+rVV10": -4.69, "rev-vdW-DF2": -4.82, "r²SCAN+rVV10 with spin–orbit coupling": -4.68}, "above_the_valence_band_eV": {"HSE06": 1.55, "screened hybrid": 1.86, "r²SCAN+rVV10": 1.21, "rev-vdW-DF2": 0.87, "r²SCAN+rVV10 with spin–orbit coupling": 1.04}, "below_the_conduction_band_eV": {"HSE06": -0.19, "screened hybrid": 0.19, "r²SCAN+rVV10": -0.26, "rev-vdW-DF2": -0.3, "r²SCAN+rVV10 with spin–orbit coupling": -0.26}, "notes_on_the_results": {"caution": ["The defect overlaps its images, so this value depends on the cell's size. In r²SCAN+rVV10 it moves by +0.13 eV from Γ to the zone's boundary."]}}], "agreement_of_the_methods": "HSE06, r²SCAN+rVV10 and rev-vdW-DF2 agree on the sign of the formation energy from the elements, and span 0.15 eV, or 7% of the largest. HSE06, screened hybrid, r²SCAN+rVV10 and rev-vdW-DF2 agree on its charge at mid-gap. From the vacuum, the 4 functionals' (+1/0) levels span 0.23 eV, or 17% of HSE06's gap. From the vacuum, the 4 functionals' (0/-1) levels span 0.04 eV, or 3% of HSE06's gap. From the vacuum, the 4 functionals' (-1/-2) levels span 0.23 eV, or 17% of HSE06's gap.", "states": [{"charge": 1, "method": "HSE06", "net_spin_μB": 0, "structure": "One Nb lies 0.16 Å sideways from a site of Hf, with 6 Se at 2.50, 2.53, 2.56, 2.63, 2.68 and 2.72 Å and 6 Hf at 3.69, 3.72, 3.77, 3.81, 3.86 and 3.88 Å.", "Bader_charges_e": ["Nb +1.89"], "one_electron_levels_in_the_gap_eV": {"HSE06": ["1.08 (×2): empty, 37% on Nb, 36% on Se, 28% on Hf", "1.10: empty, 36% on Nb, 36% on Se, 28% on Hf"], "r²SCAN+rVV10 with spin–orbit coupling": ["0.42 (×4): empty", "0.48 (×2): empty"]}, "charge_correction_eV": 0.44, "nearest_atoms": ["Nb 0.00 0.00 0.00", "Se -0.03 -1.95 -1.55", "Se 1.78 -0.90 1.55", "Se -1.85 -0.89 1.54", "Se 1.77 1.20 -1.52", "Se -1.85 1.20 -1.52", "Se -0.03 2.25 1.54", "Hf 1.89 -3.17 0.01", "Hf -1.96 -3.16 0.03", "Hf -1.90 3.39 0.02", "Hf 1.83 3.40 0.03", "Hf 3.77 0.17 -0.04", "Hf -3.81 0.17 -0.03"]}, {"charge": 0, "method": "HSE06", "net_spin_μB": 1, "structure": "One Nb lies on a site of Hf, with 6 Se at 2.59 (×2) and 2.66 (×4) Å and 6 Hf at 3.70 (×2) and 3.76 (×4) Å.", "largest_moments_μB": ["Nb 0.74"], "Bader_charges_e": ["Nb +1.74"], "one_electron_levels_in_the_gap_eV": {"HSE06": ["0.07: up, filled, 48% on Nb, 39% on Se, 13% on Hf", "1.18 (×2): up, empty, 36% on Hf, 35% on Se, 29% on Nb", "1.30 (×2): down, empty, 50% on Hf, 37% on Se, 13% on Nb"], "r²SCAN+rVV10 with spin–orbit coupling": ["0.10: filled", "0.54 (×2): empty", "0.69 (×2): empty"]}, "nearest_atoms": ["Nb 0.00 0.00 0.00", "Se 1.83 1.06 -1.51", "Se -1.84 -1.05 1.51", "Se -0.01 -2.14 -1.58", "Se 0.00 2.14 1.58", "Se 1.85 -1.07 1.58", "Se -1.85 1.07 -1.58", "Hf 1.85 -3.20 0.00", "Hf -1.85 3.20 0.00", "Hf -3.77 0.01 -0.04", "Hf 3.76 -0.01 0.05", "Hf 1.87 3.27 0.05", "Hf -1.88 -3.26 -0.04"]}, {"charge": -1, "method": "HSE06", "net_spin_μB": 2, "structure": "One Nb lies on a site of Hf, with 6 Se at 2.67 (×4) and 2.71 (×2) Å and 6 Hf at 3.67 (×4) and 3.74 (×2) Å.", "largest_moments_μB": ["Nb 1.31", "Se 0.06", "Se 0.06", "Hf 0.06", "Hf 0.06", "Hf 0.06", "Hf 0.06"], "Bader_charges_e": ["Nb +1.55"], "one_electron_levels_in_the_gap_eV": {"HSE06": ["0.35 (×2): up, filled, 47% on Nb, 36% on Se, 18% on Hf", "1.29: up, empty, 47% on Hf, 36% on Se, 17% on Nb"], "r²SCAN+rVV10 with spin–orbit coupling": ["0.23: filled", "0.27: filled", "0.63: empty"]}, "charge_correction_eV": 0.44, "nearest_atoms": ["Nb 0.00 0.00 0.00", "Se 1.88 1.07 -1.56", "Se 1.88 -1.07 1.56", "Se -1.88 -1.07 1.56", "Se -1.88 1.07 -1.56", "Se 0.00 -2.17 -1.63", "Se 0.00 2.17 1.63", "Hf 1.83 -3.17 -0.03", "Hf -1.83 3.17 0.03", "Hf 1.83 3.18 0.03", "Hf -1.84 -3.17 -0.03", "Hf 3.74 0.00 0.00", "Hf -3.74 0.00 0.00"]}, {"charge": -2, "method": "HSE06", "net_spin_μB": 3, "structure": "One Nb lies on a site of Hf, with 6 Se at 2.71 Å and 6 Hf at 3.63 Å.", "largest_moments_μB": ["Nb 1.68", "Hf 0.10", "Hf 0.10", "Hf 0.10", "Hf 0.10", "Hf 0.10", "Hf 0.10"], "Bader_charges_e": ["Nb +1.40"], "one_electron_levels_in_the_gap_eV": {"HSE06": ["0.64 (×3): up, filled, 45% on Nb, 33% on Se, 23% on Hf"], "r²SCAN+rVV10 with spin–orbit coupling": ["0.38: filled", "0.43 (×2): filled"]}, "charge_correction_eV": 1.77, "nearest_atoms": ["Nb 0.00 0.00 0.00", "Se 1.88 -1.08 1.62", "Se 0.00 -2.17 -1.62", "Se 0.00 2.17 1.62", "Se -1.88 1.09 -1.62", "Se 1.88 1.09 -1.62", "Se -1.88 -1.08 1.62", "Hf 1.82 -3.14 0.00", "Hf -1.82 -3.14 0.00", "Hf 3.63 0.00 0.00", "Hf 1.82 3.15 0.00", "Hf -1.82 3.15 0.00", "Hf -3.64 0.00 0.00"]}], "run_times": ["r²SCAN+rVV10 single point in our DFT code (36 atoms): 17 s on 4 vCPUs (AMD EPYC).", "r²SCAN+rVV10 rough relaxations of the search, up to eight in turn, in our DFT code, 14 runs (36 atoms): 85 to 1,995 s each on 4 vCPUs (AMD EPYC, Intel Xeon).", "relaxations with a learned potential, and not DFT (36 atoms): 10 s on one shared H100.", "relaxations with the learned potential PET-MAD, and not DFT (36 atoms): 52 s on 16 vCPUs (Intel Xeon).", "r²SCAN+rVV10 single point in our DFT code, 6 runs (108 atoms): 53 to 200 s each on 16 vCPUs (AMD EPYC).", "r²SCAN+rVV10 relaxation in our DFT code, 8 runs (108 atoms): 171 to 487 s each on 16 vCPUs (AMD EPYC, Intel Xeon).", "HSE06 single point in our DFT code (108 atoms): 14 s on one H200.", "HSE06 relaxation in our DFT code, 5 runs (108 atoms): 19 to 41 s each on one H200.", "HSE06 search for a lower electronic state in our DFT code, 4 runs (108 atoms): 48 to 99 s each on one H200.", "r²SCAN+rVV10 search for a lower electronic state in our DFT code, 4 runs (108 atoms): 433 to 900 s each on 16 vCPUs (AMD EPYC).", "screened hybrid single point in our DFT code (108 atoms): 35 s on one H200.", "screened hybrid single point with a search for a lower electronic state in our DFT code, 4 runs (108 atoms): 71 to 220 s each on one H200.", "rev-vdW-DF2 single point in our DFT code (108 atoms): 38 s on 16 vCPUs (AMD EPYC).", "rev-vdW-DF2 relaxation with a search for a lower electronic state in our DFT code, 4 runs (108 atoms): 173 to 373 s each on 16 vCPUs (AMD EPYC).", "r²SCAN+rVV10 spin–orbit single point in our DFT code (108 atoms): 21 s on one H100.", "r²SCAN+rVV10 spin–orbit single point with a search for a lower electronic state in our DFT code, 4 runs (108 atoms): 32 to 79 s each on one H200."]}